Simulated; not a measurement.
{"formula": "NiGe", "space_group": "P6/mmm", "property": "relaxed structure and formation energy", "method": {"name": "r²SCAN", "program": "dft", "known_error": "On alloys and other crystals with few anions or none in our tests, it missed measured formation enthalpies by 0.05 eV per atom and volumes by 1.5% on average. Its competing phases and elements may have used one too. Put on one zero, their energies agreed within 0.13 meV per atom in nine of ten, but about one magnetic run in fifty ended in another state."}, "notes": ["A learned potential took the relaxation's first steps, and DFT finished it. No distortion of lower symmetry was looked for, except any that an order of spins or orbitals brings, so the crystal may be unstable against one.", "The hull is built from a list of measured and predicted phases of these elements, in the same method. Most of those were relaxed by a learned potential and then loosely by DFT, which in a few left the potential's cell as it was.", "In our tests the cohesive energies of 22 transition metals missed by 0.4 eV per atom on average, and a compound carries its elements' errors in proportion.", "The states at the Fermi level are averaged over about 0.1 eV.", "A label such as Ge1 counts that element's sites, in the structure's order.", "The formation energy is relative to ferromagnetic fcc Ni and diamond Ge."], "values": {"formation_energy_eV_per_atom": -0.168, "energy_above_hull_meV_per_atom": 95, "cohesive_energy_eV_per_atom": 4.43, "band_gap_eV": 0.0, "states_at_fermi_level_per_eV_per_atom": 0.59, "unenhanced_sommerfeld_coefficient_mJ_per_K2_per_mol_of_atoms": 1.38, "density_g_per_cm3": 7.84, "volume_Å3_per_atom": 13.91, "magnetic_order": "none", "dimensions_of_bonding": 3, "is_polar": false, "nearest_neighbours_Å": {"Ni–Ge": 2.43}, "neighbours": {"Ni": "6 Ge (4 at 2.43 and 2 at 2.48 Å) and 4 Ni at 2.48 Å", "Ge1": "6 Ni at 2.48 Å", "Ge2": "6 Ni at 2.43 Å and 3 Ge at 2.86 Å"}, "lowest_mixture_of_other_formulas": [{"formula": "Ni3Ge2", "space_group": "Pnma", "share_of_atoms": 0.833, "formation_energy_eV_per_atom": -0.271, "structure_is_by_analogy": true}, {"formula": "Ge", "share_of_atoms": 0.167}], "energy_above_that_mixture_meV_per_atom": 58}, "measured": ["Measured on NiGe (Pnma): volume 13.40 Å³/atom (diffraction)."], "structure": {"cell": {"a": 4.959, "c": 3.919}, "sites": [["Ni", "3f", 0.5, 0, 0], ["Ge", "1a", 0, 0, 0], ["Ge", "2d", "1/3", "2/3", 0.5]], "relaxed_in": "r²SCAN", "before_relaxation": {"source": "a calculated one from the Open Quantum Materials Database", "space_group": "P6/mmm", "cell": {"a": 5.021, "c": 3.929}, "sites": [["Ni", "3f", 0.5, 0, 0], ["Ge", "1a", 0, 0, 0], ["Ge", "2d", "1/3", "2/3", 0.5]]}}, "notes_on_the_results": {"notes": ["The crystal lies 95 meV per atom above another structure of this formula, a measured one (COD 9008935) in space group Pnma. That structure has a formation energy of −0.263 eV per atom and 13.3 Å³ per atom, and is listed with 8 atoms in its primitive cell. On its own mesh of k-points, that structure's gap is zero in r²SCAN.", "No lower state came from starting with parallel or opposed spins."]}, "run_times": {"relaxation_and_ground_state": ["The learned potential PET-OMat, first guess at the structure, which DFT may not use (6 atoms): 7 s on 4 vCPUs (Intel Xeon).", "r²SCAN single point, 14 runs: from 6 s (6 atoms, 441 k-points, light settings) to 33 s (12 atoms, 216 k-points, spin-polarised, light settings) on 4 vCPUs (AMD EPYC), summing to 3.0 min.", "r²SCAN relaxation (6 atoms, 640 k-points, 7 steps): 14 s on 4 vCPUs (AMD EPYC).", "r²SCAN relaxation (6 atoms, 1,300 k-points, 5 steps): 9 s on 16 vCPUs (AMD EPYC).", "r²SCAN single point with band energies (6 atoms, 640 k-points, bands at 213 k-points): 14 s on 4 vCPUs (AMD EPYC).", "Together these used 17 vCPU-minutes."]}}